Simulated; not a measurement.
{"formula": "HfSe2", "space_group": "P-3m1", "property": "point defect", "of": {"defect": "Zr on Hf's site"}, "method": {"name": "HSE06 supercell at one k-point, with the atoms relaxed from where r²SCAN+rVV10 left them after a search in PBEsol, and corrected for its size, with r²SCAN+rVV10's changes of energy in a larger supercell of 108 atoms", "program": "VASP 6.6.1, with our DFT code for the band gap and the permittivities, and pydefect 0.10.1 for the correction", "known_error": "This sort of defect wasn't checked systematically, but donors' levels deeper than 0.1 eV were 0.3 eV from measured ones on average, and anion vacancies' 0.5 eV; those tests had no larger supercell and no relaxation in the hybrid."}, "notes": ["Charges from +2 to −2 were calculated, in a supercell of 54 atoms whose images lie 11.3 Å apart. There, at one mean-value k-point, away from Γ, VASP relaxed 15 defect structures with PBEsol, and then, with r²SCAN+rVV10, the best at each charge that the defect held. A relaxation stops, often at its first step in the second functional, once it is predicted to gain under 4 meV more in the first or 8 meV in the second, and that gain is counted. One that runs out of steps may have up to 50 meV left. The size correction (after Kumagai and Oba) uses a static permittivity of 6 to 44 by axis.", "Where Zr has a partly filled d or f shell, its levels are less sure, since its starting structures and spins are r²SCAN's, and a hybrid too can misplace such a shell.", "An electron that might trap itself beside it wasn't sought. Only the nearest neighbours are listed, so longer bonds may be left out.", "The remaining notes are on the crystal's structure and ground state.", "With spin–orbit coupling a gap in r²SCAN+rVV10 is usually too narrow, so it needn't be nearer the real one than the gap without."], "caution": "The crystal's structure or ground state is in some doubt; see the notes after the results.", "values": {"host_band_gap_eV": 1.17, "stable_charges": [0], "transition_levels": []}, "structure": {"cell": {"a": 3.752, "c": 6.207}, "sites": [["Hf", "1a", 0, 0, 0], ["Se", "2d", "1/3", "2/3", 0.2511]], "relaxed_in": "r²SCAN+rVV10", "starting_structure": "a calculated one from the Materials Project"}, "ground_state": {"method": "r²SCAN+rVV10", "program": "our DFT code", "energy_above_hull_meV_per_atom": 0, "magnetic_order": "none"}, "notes_on_the_results": {"notes": ["VASP then relaxed the perfect cell and one of the defect's structures in HSE06, on the same lattice but without dispersion forces. The perfect cell's atoms moved by up to 0.01 Å, which gained 0.02 eV, and the defect's structures were given the same moves beforehand. The valence-band top is the perfect cell's highest level, moved by r²SCAN's step from its k-point to the true top. The gap of 1.17 eV is HSE06's by our DFT code on r²SCAN's structure, plus the 0.01 eV by which relaxing widened it at the cell's k-point. These values leave out spin–orbit coupling, which narrows the ground state's gap by 0.18 eV.", "With r²SCAN+rVV10, VASP also relaxed the states that are stable or nearly so in a larger supercell, of 108 atoms whose images lie 14.4 Å apart, and corrected them likewise. That changed their energies by 0.00 eV at 0. HSE06 wasn't run in that cell, and its energies at those charges are given the same changes.", "The defect is neutral at every Fermi level, with no level found in the gap. No positive state was found to be stable in the gap. No negative state was found to be stable in the gap.", "Counting from the valence-band top, the study from r²SCAN+rVV10's energies, in HSE06's gap of 1.16 eV on r²SCAN's structure, has no level in the gap.", "At a charge of 0, it has 6 Se at 2.68 Å, where Hf had 6 Se at 2.66 Å.", "The defect's own relaxation in HSE06 gained 0.02 eV at 0.", "The remaining notes are on the crystal's structure and ground state.", "At its size, the gap in r²SCAN+rVV10 is typically 20 to 40% too narrow, by our tests, and can be under half the real one."]}, "run_times": {"this_property": ["Our DFT code, r²SCAN single point, 2 runs (3 atoms): 5 s (144 k-points) and 8 s (600 k-points) on 4 vCPUs (AMD EPYC).", "Our DFT code, r²SCAN single point with band energies, 4 runs (3 atoms): from 5 s (320 k-points, bands at 15 k-points) to 7 s (320 k-points, bands at 207 k-points) on 4 vCPUs (AMD EPYC), summing to 23 s.", "Our DFT code, HSE06 single point with band energies (3 atoms, 243 k-points, bands at 4 k-points): 40 s on 16 vCPUs (AMD EPYC).", "Our DFT code, r²SCAN DFPT Γ-point phonons, permittivity and Born charges with their ground state (3 atoms, 243 k-points, 1,125-point k-mesh for the density and further k-points of its own for the field's response): 58 s on 4 vCPUs (AMD EPYC).", "pydefect, finite-size charge corrections, 14 runs: 2 to 3 s each on 4 vCPUs, summing to 33 s.", "Its runs, timed or not, include those on the perfect crystal, and the semilocal search for the defect's structures."]}}